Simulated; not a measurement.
{"guest": "Pd", "face": "CoSi₂(111)", "about": "Pd in place of Co, from the face inwards. That bears on whether it gathers at the face of a growing film of CoSi2, or is buried in it. The face was cut from the crystal with a = 5.35 Å, with Si outermost. ", "method": "Plane-wave PAW DFT in VASP 6.6.1, with its usual datasets at 450 eV. rev-vdW-DF2 made the structures, from the proposals of the learned potential PET-MAD. RPBE, BEEF-vdW and r²SCAN+rVV10 are single points on those, with all lengths scaled to each one's own lattice. The face is an ideal one, in a small cell with no other defect, and energies are electronic unless they say otherwise. The slab is Co16Si32, 10.7 Å thick with its lowest 12 atoms held, in a cell of 0.50 nm² by 24.3 Å. Its k-mesh is 3×3 for structures and 5×5 for energies, which are extrapolated from a Gaussian smearing of 0.2 eV, and have a dipole correction. The slab's runs have no spin, and each state was tested for a magnet from one start in rev-vdW-DF2. Against rev-vdW-DF2's, lengths are +0.7% in RPBE, +0.2% in BEEF-vdW, -0.7% in r²SCAN+rVV10. The guest is counted from solid Pd, and the atom that it replaces from ferromagnetic solid Co, which needn't be in equilibrium with this compound.", "search": "One Co atom was replaced in each of 2 of its planes. At each site, PET-MAD relaxed 32 starts up to 1.5 Å off the site, and DFT the lowest one or two that stayed within 2.4 Å of it and left the other atoms on theirs. Any structure in which whole planes of the film had slid was set aside, even if lower, since these values are for the unfaulted film. The guest may be lower between the atoms, on top of the face, or where a neighbour has filled the site, none of which is sought here, and nor is any barrier.", "known_errors": ["Our check against measurements, mostly quoted ones, had only lone atoms in pure metals, with no halogen and only two on a lattice site. It added the interstitials' zero-point energies. For the deepest H's energy against the enthalpy of solution in the bulk, in 14 cases (H), rev-vdW-DF2 was off by a mean 0.11 eV (24% of their mean size), and by 21% in the changes between them, which met our mark. The first figure is 42% in RPBE, 52% in BEEF-vdW and 23% in r²SCAN+rVV10. For the face's state against the deepest, beside the enthalpy of segregation, in 15 cases (C, S, Si and H), rev-vdW-DF2 was off by a mean 0.29 eV (23% of their mean size), and by 56% in the changes between them, which missed our mark. The first figure is 25% in RPBE, 25% in BEEF-vdW and 30% in r²SCAN+rVV10. Those on a lattice site were off by 0.70 eV (50%) and 0.75 eV (79%), against measurements that we had marked beforehand as weak.", "In random samples, the differences between a case's states and tops moved by a mean 0.01 eV (1% of their mean size) and at most 0.10 eV, in 174 cases, with two more k-points each way in rev-vdW-DF2. Lone atoms' formation energies then moved by a mean 0.01 eV (1% of their mean size) and at most 0.14 eV, in 171 cases. The Bader charges' grid wasn't tested.", "Our DFT code, a second code with its own datasets, differed on the energies between states and tops by a mean 0.02 eV (1% of their mean size) and at most 0.14 eV, in 122 cases, and in r²SCAN+rVV10 by a mean 0.02 eV (1% of their mean size) and at most 0.15 eV, in 122 cases. It didn't repeat the formation energies.", "On lattice sites, a larger slab moved those differences in rev-vdW-DF2 by a mean 0.11 eV (13% of their mean size) and at most 0.53 eV, in 18 cases, and the formation energies by a mean 0.09 eV (5% of their mean size) and at most 0.59 eV, in 20 cases.", "Between the atoms, a larger slab moved those differences in rev-vdW-DF2 by a mean 0.08 eV (4% of their mean size) and at most 0.37 eV, in 9 cases, and the formation energies by a mean 0.05 eV (4% of their mean size) and at most 0.20 eV, in 9 cases.", "With three times the starts, on the same potential, 1 of 119 states and 1 of 15 tops were new or over 0.05 eV lower."], "sites": [{"site_under_the_outermost_atoms_Å": 0.7, "the_guest_lies": "in the site", "formation_energy_eV": {"rev-vdW-DF2": 0.09, "RPBE": 0.07, "BEEF-vdW": 0.2, "r²SCAN+rVV10": -0.1, "range": "0.30 eV, 261% of their mean size", "signs": "differ"}, "energy_over_that_at_3.8_Å_eV": {"rev-vdW-DF2": -0.6, "RPBE": -0.56, "BEEF-vdW": -0.62, "r²SCAN+rVV10": -0.62, "range": "0.06 eV, 10% of their mean size", "signs": "agree"}, "in_rev-vdW-DF2": {"move_off_the_site_Å": 0.28, "height_over_the_clean_face's_outermost_atoms_Å": -0.41, "nearest_neighbours_Å": {"Si": [2.44, 2.44, 2.44, 2.49, 2.49, 2.49, 2.57]}, "bader_charge_e": -1.06, "largest_move_of_a_film_atom_Å": 0.24, "it_and_its_neighbours_Å": "Pd 0.00 0.00 -0.41; Si 2.05 -1.19 0.14; Si 0.00 2.37 0.14; Si -2.06 -1.19 0.14; Si 1.95 1.13 -1.47; Si 0.00 -2.26 -1.47; Si -1.95 1.13 -1.46; Si 0.00 0.00 -2.98"}}, {"site_under_the_outermost_atoms_Å": 3.8, "the_guest_lies": "in the site", "formation_energy_eV": {"rev-vdW-DF2": 0.68, "RPBE": 0.63, "BEEF-vdW": 0.82, "r²SCAN+rVV10": 0.53, "range": "0.29 eV, 44% of their mean size", "signs": "agree"}, "in_rev-vdW-DF2": {"move_off_the_site_Å": 0.07, "height_over_the_clean_face's_outermost_atoms_Å": -3.71, "nearest_neighbours_Å": {"Si": [2.46, 2.46, 2.46, 2.46, 2.46, 2.46, 2.49, 2.51]}, "bader_charge_e": -1.33, "largest_move_of_a_film_atom_Å": 0.26, "it_and_its_neighbours_Å": "Pd 0.00 0.00 -3.71; Si -2.00 1.15 -4.55; Si 2.00 1.15 -4.55; Si 0.00 -2.31 -4.55; Si 0.00 2.31 -2.86; Si -2.00 -1.16 -2.86; Si 2.00 -1.16 -2.86; Si 0.00 0.00 -6.20; Si 0.00 0.00 -1.20"}}], "run_times": ["rev-vdW-DF2 single points on a crystal at several volumes in VASP, 3 runs (1 to 3 atoms): 374 to 432 s each on 16 vCPUs (AMD EPYC).", "RPBE single points on a crystal at several volumes in VASP, 3 runs (1 to 3 atoms): 25 to 76 s each on 16 vCPUs (AMD EPYC).", "BEEF-vdW single points on a crystal at several volumes in VASP, 3 runs (1 to 3 atoms): 225 to 445 s each on 16 vCPUs (AMD EPYC, Intel Xeon).", "r²SCAN+rVV10 single points on a crystal at several volumes in VASP, 3 runs (1 to 3 atoms): 84 to 214 s each on 16 vCPUs (AMD EPYC).", "a search with the learned potential PET-MAD, 3 runs (48 atoms): 39 to 62 s each on 16 vCPUs (AMD EPYC).", "rev-vdW-DF2 relaxation of a slab in VASP, with the learned potential PET-MAD choosing the steps, 4 runs (48 atoms): 279 to 427 s each on 16 vCPUs (AMD EPYC).", "rev-vdW-DF2 single point on a slab in VASP, with Bader's charges by critic2, 3 runs (48 atoms): 328 to 617 s each on 16 vCPUs (AMD EPYC, Intel Xeon).", "RPBE, BEEF-vdW and r²SCAN+rVV10 single points on a slab in VASP, 3 runs (48 atoms): 1,530 to 1,640 s each on 16 vCPUs (AMD EPYC, Intel Xeon).", "rev-vdW-DF2 test for spin in VASP, 3 runs (48 atoms): 543 to 842 s each on 16 vCPUs (AMD EPYC, Intel Xeon)."]}